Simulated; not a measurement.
{"formula": "ZnV2O6", "space_group": "C2/m", "property": "pair of antisites", "of": {"defect": "V and Zn on each other's sites", "charge": 0}, "method": {"name": "r²SCAN supercell, relaxed in a fixed cell", "program": "dft", "known_error": "It wasn't checked against measurement; in seven tests a larger cell changed it by up to 0.34 eV, and may change it by more where the two atoms aren't neighbours or leave their sites."}, "notes": ["Two nearby atoms of unlike elements, from among V and Zn, were exchanged in a supercell of 81 atoms that repeats every 10.0 Å, and all atoms were relaxed in the fixed cell.", "Only the neutral defect was calculated, though in a crystal with a gap a charged one may cost less.", "The remaining notes are on the crystal's structure and ground state.", "A measured crystal that otherwise matches it is reported with a distortion to a lower symmetry, which the calculated one lacks.", "In our tests on thirteen oxides of pentavalent V, the gap in r²SCAN was from 13% narrower than the measured one to 30% wider, and more often wider."], "values": {"energy_to_exchange_two_nearby_atoms_eV": 2.34}, "structure": {"cell": {"a": 9.265, "b": 3.478, "c": 6.632, "beta": 110.34}, "sites": [["Zn", "2a", 0, 0, 0], ["V", "4i", 0.1959, 0, 0.6607], ["O", "4i", 0.0379, 0, 0.7276], ["O", "4i", 0.3059, 0, 0.4325], ["O", "4i", 0.3458, 0, 0.8888]], "relaxed_in": "r²SCAN", "starting_structure": "a calculated one from the Materials Project"}, "ground_state": {"method": "r²SCAN", "program": "dft", "energy_above_hull_meV_per_atom": 4, "magnetic_order": "none"}, "notes_on_the_results": {"notes": ["The cheapest pair is V–Zn (3.41 Å), whose exchange takes 2.34 eV.", "The mean distance to the atoms that were nearest to each site goes from 1.75 to 1.97 Å with Zn on V's site (4 O) and from 1.96 to 1.89 Å with V on Zn's site (2 O). The distances that shorten by 0.4 Å or more, to under 3.6 Å, are 1 O–V from 2.21 to 1.60 Å, 1 O–V from 2.73 to 1.89 Å, 1 V–Zn from 3.51 to 2.94 Å, 1 Zn–Zn from 3.48 to 3.00 Å, 1 V–Zn from 4.12 to 3.57 Å, 1 O–V from 3.85 to 3.38 Å and 4 more, which may include new bonds.", "The crystal's gap in r²SCAN is 2.62 eV, and the swap leaves 2.0 empty states in it, about 1.7 eV above the valence band. Further empty levels lie down to about 0.3 eV under the conduction band, and its filled levels lie up to about 0.3 eV above the valence band.", "A learned potential (PET-OMat) gave DFT its first guesses, and found no other low minimum by pushing the atoms around this pair, leaving aside any in which it goes back. Also relaxed: V–Zn (3.35 Å), 0.13 eV higher."]}, "run_times": {"this_property": ["The learned potential PET-OMat, relaxations of a supercell with an antisite pair (81 atoms, 2 defect positions): 2.4 min on 16 vCPUs (AMD EPYC).", "r²SCAN relaxation in a fixed cell, 3 runs (81 atoms, 8 k-points): from 3.0 min (6 steps) to 19 min (39 steps) on 16 vCPUs (AMD EPYC), summing to 33 min.", "r²SCAN single point, 6 runs (81 atoms): from 1.7 min to 3.3 min (both of those: 3×3×3 k-mesh) on 16 vCPUs, summing to 12 min.", "r²SCAN single point, 2 runs (9 atoms): 4 s (72 k-points) and 11 s (243 k-points) on 4 vCPUs (AMD EPYC).", "Together these used 13 vCPU-hours.", "Its runs, timed or not, include those on the perfect crystal."]}}